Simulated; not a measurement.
{"formula": "Cs2NpIr3O12", "space_group": "R-3m", "property": "a calculation that gave no result", "of": {"calculation": "a Mössbauer calculation", "settings": {"element": "Ir"}}, "method": {"name": "a Mössbauer calculation, for the crystal as relaxed in r²SCAN", "program": "dft"}, "notes": ["The remaining notes are on the crystal's structure and ground state.", "A partly filled 5f shell has several states in r²SCAN, and a calculation can end in one that is up to 0.1 eV per atom above the lowest, with another gap and another ranking of the magnetic orders.", "The ground state's moments on neptunium are the spins alone, without the orbital moments that spin–orbit coupling brings. The real moments on neptunium, and their order, may be quite different, or they may vanish.", "r²SCAN puts the filled 5f levels of neptunium too high and the empty ones too low, which can close a gap, and then makes its magnetic order unreliable.", "Without a U, r²SCAN can turn an insulating oxide or halide with moments into a metal.", "The magnetic orders were compared without spin–orbit coupling, which is strong on Ir, and can change which is lowest.", "r²SCAN can give a metal moments that are too large, or that the real one lacks, and can choose the wrong order."], "caution": "The crystal's structure or ground state is in some doubt; see the notes after the results.", "structure": {"cell": {"a": 7.178, "c": 18.605}, "sites": [["Cs", "6c", 0, 0, 0.3824], ["Np", "3a", 0, 0, 0], ["Ir", "9d", 0.5, 0, 0.5], ["O", "18h", 0.1297, 0.8703, 0.1817], ["O", "18h", 0.1356, 0.8644, 0.9365]], "relaxed_in": "r²SCAN", "starting_structure": "a calculated one from the Alexandria database"}, "ground_state": {"method": "r²SCAN", "program": "dft", "energy_above_hull_meV_per_atom": 6, "magnetic_order": "ferrimagnetic"}, "notes_on_the_results": {"notes": ["The electrons settled in another state when they were calculated again.", "The remaining notes are on the crystal's structure and ground state.", "In its magnetic order, a distortion strains the crystal by up to 0.2% and shifts atoms by up to 0.03 Å, which is averaged out in the structure that is given.", "Spin–orbit coupling takes the ground state's density of states at the Fermi level from 0.33 to 0.50 per eV per atom. So large a change may come from a sharp peak, and is then unreliable."]}, "run_times": {"this_calculation": ["r²SCAN single point with electric field gradients, 5 runs (18 atoms, spin-polarised, 800 eV cutoff): from 6.1 min (336 k-points) to 15 min (700 k-points) on 16 vCPUs, summing to 45 min."]}}